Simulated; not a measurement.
{"formula": "Nb3PoAt7", "space_group": "P3m1", "property": "Bader charges", "method": {"name": "r²SCAN+rVV10, with Bader's analysis of the density", "program": "our DFT code", "known_error": "In our tests on over 100 crystals, our DFT code's and VASP's mean charges of an element differed by 0.01 e in the median, and by about 0.3 e at most, in perchlorates, where our DFT code's match a calculation with all the electrons."}, "notes": ["Sites are numbered by element in the order of the structure's list, and are given only where an element's atoms differ by 0.05 e or more.", "A Bader charge is not an oxidation state: in a salt it's usually smaller, and in an alloy it also counts how the atoms share the space.", "Our own script averages the atoms' charges, and gives any maximum of the density on a bond between two like atoms of a non-metal or metalloid to those atoms.", "The values leave out spin–orbit coupling.", "The remaining notes are on the crystal's structure and ground state.", "Nearly all the compounds of At and Po from which the hull is built are copies of like elements' compounds, so a missing competing phase is likelier than usual.", "Spin–orbit coupling, left out unless a result names it, is strong in At. In our r²SCAN tests it raised four astatides' formation energies by 0.2 eV per At atom, lowered KAtF₄'s by as much, and narrowed the astatides' gaps by up to 0.9 eV.", "Without spin–orbit coupling, the gap in r²SCAN+rVV10 of a compound of Pb, Bi or Po can be far wider than the real one, as it is in PbTe and Bi₂Te₃.", "With spin–orbit coupling a gap in r²SCAN+rVV10 is usually too narrow, so it needn't be nearer the real one than the gap without."], "structure": {"cell": {"a": 7.87, "c": 7.161}, "sites": [["Nb", "3d", 0.1293, 0.8707, 0], ["Po", "1a", 0, 0, 0.3036], ["At", "1b", "1/3", "2/3", 0.7868], ["At", "3d", 0.5019, 0.4981, 0.2245], ["At", "3d", 0.8297, 0.1703, 0.7331]], "relaxed_in": "r²SCAN+rVV10", "starting_structure": "a guess, made by putting other elements into another crystal's structure, with its cell estimated from like compounds, by learned potentials and a fit to DFT's volumes"}, "values": {"mean_charges_e": {"Nb": 1.07, "Po": -0.4, "At": -0.4}, "charges_of_unlike_sites_e": {"At1": -0.44, "At2": -0.44, "At3": -0.35}, "mean_basin_volumes_Å3": {"Nb": 17.0, "Po": 36.8, "At": 42.3}}, "ground_state": {"method": "r²SCAN+rVV10", "program": "our DFT code", "energy_above_hull_meV_per_atom": 0, "magnetic_order": "none"}, "notes_on_the_results": {"notes": ["The remaining notes are on the crystal's structure and ground state.", "Spin–orbit coupling takes the ground state's density of states at the Fermi level from 0.00 to 0.08 per eV per atom."]}, "run_times": {"this_property": ["Our DFT code, r²SCAN+rVV10 single point with Bader charges (11 atoms, 150 k-points): 2.8 min on 4 vCPUs (Intel Xeon)."]}}